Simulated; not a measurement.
{"series": "Selective deposition: Ta(NtBu)(NMe₂)₃ [(tert-butylimido)tris(dimethylamido)tantalum], after SiMe₃(NMe₂) [(dimethylamino)trimethylsilane], on two surfaces. The first is each member in turn, and the second is amorphous SiO₂ with 4.1 OH per nm²", "what_changes": "the first surface", "about": "These values are gathered from the members' own records, and the series may have further members that aren't given here. A pair of members is compared in the methods that have both. The methods disagree on it if two put it in opposite orders, each by more than any stated margin, and it's otherwise too close to tell if one is within that margin. Signs are counted likewise. A percentage is null where the mean size is within the margin. Agreement between methods doesn't show that they're right.", "quantities": [{"quantity": "the inhibitor's binding energy on the first clean surface less that on the second, in eV, which is negative where the first binds it more strongly", "methods_and_checks": ["Plane-wave PAW DFT, on periodic slabs. Learned potentials quenched any glass and proposed the poses and paths, and r²SCAN+rVV10 refined the lowest, so it gives the structures, bond lengths and charges. The other functionals' energies are single points on those structures, with hybrids only where the slab has a gap. A lower pose or path may exist, and only a few sorts of first reaction were searched. This method's transition states missed our check against measurements: r²SCAN+rVV10 put 18 of 19, mostly of small molecules on silicon and metals, lower against the gas than experiments do, and was off by 0.38 eV on average (76% of their mean size, or 3.7 decades in a rate at 250 °C), and rev-vdW-DF2 by 0.30 eV (59%). A second check judged r²SCAN+rVV10's mean errors by pass marks that we fixed beforehand. Its measurements are mostly of small molecules, and its desorptions mostly of weakly bound ones, near 200 K. The 55 free-energy barriers to desorption from metals were 22% off, mostly too high, which passes, but is no better than guessing one value for all (rev-vdW-DF2 was 30% off, mostly too low, and misses). Without Au and Ag r²SCAN+rVV10's error is 32%, which would miss. The 31 on bare oxides and graphite were 18% off, which passes (rev-vdW-DF2 was 29% off, and misses). The 20 prefactors of desorption were 1.5 decades off, mostly too high, which only just passes, but is no better than guessing one value for all. The 16 free-energy barriers to a first reaction on metals were 26% off, mostly too low, which misses (rev-vdW-DF2 was 26% off, mostly too low, and misses). The 14 free-energy barriers to a layer's decomposition on metals were 51% off, mostly too high, which misses, and is no better than guessing one value for all (rev-vdW-DF2 was 50% off, and misses). The worst was four times too high, in a perfect layer that left its fragments no free site, and 3 more layers gave no value. The 10 chances that a precursor reacts at a collision were 4.2 decades off, too high in 8, which misses, and is no better than guessing one value for all (rev-vdW-DF2 was 4.0 decades off, too high in 8, and misses). About half of those references are our estimates from the dose that saturates a face, whereas the calculation is for its best site. The 12 chances that H₂ or CH₄ reacts at a collision with a metal were 1.6 decades off, too high in 12, which passes (rev-vdW-DF2 was 1.0 decades off, too high in 10, and passes). The 43 full layers' densities were 27% off, which misses. On metals the outcome was right for 42 of 43 molecules that react on heating, and 18 of 27 that leave whole, which misses. Another 5 of its slowest cases hadn't ended. No rate was checked for a precursor of Mo, Ru or Hf, on a native oxide, or for any precursor on a layer. These are calculated steps on ideal slabs, and no forecast of whether or where a film grows, even where the methods agree. A rule that we built on such steps called 22 of 50 published cases of selective deposition rightly (44%), where always saying “no selectivity” gets 25."], "members": [{"member": "bare Cu(111)", "r²SCAN+rVV10": 0.15, "rev-vdW-DF2": 0.4, "optB88-vdW": 0.49}, {"member": "bare Mo(110)", "r²SCAN+rVV10": -0.25, "rev-vdW-DF2": -0.04, "optB88-vdW": 0.15}, {"member": "bare Ru(0001)", "r²SCAN+rVV10": -0.37, "rev-vdW-DF2": -0.04, "optB88-vdW": 0.14}, {"member": "bare W(110)", "r²SCAN+rVV10": -0.3, "rev-vdW-DF2": -0.05, "optB88-vdW": 0.16}], "agreement": {"margin": 0.05, "all methods": {"on_each_member's_sign": {"agree": 1, "disagree": 3}, "on_each_pair's_order": {"agree": 3, "disagree": 0, "too_close_to_tell": 3}}, "rev-vdW-DF2 against r²SCAN+rVV10": {"on_each_member's_sign": {"agree": 1, "disagree": 0, "too_close_to_tell": 3}, "on_each_pair's_order": {"agree": 3, "disagree": 0, "too_close_to_tell": 3}, "mean_difference": 0.26, "mean_absolute_difference_as_percent_of_the_mean_size": 97.2, "mean_absolute_difference_in_changes_between_members_as_percent_of_their_mean_size": 22.4}, "optB88-vdW against r²SCAN+rVV10": {"on_each_member's_sign": {"agree": 1, "disagree": 3}, "on_each_pair's_order": {"agree": 3, "disagree": 0, "too_close_to_tell": 3}, "mean_difference": 0.427, "mean_absolute_difference_as_percent_of_the_mean_size": 159.8, "mean_absolute_difference_in_changes_between_members_as_percent_of_their_mean_size": 35.4}}}]}